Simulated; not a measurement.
{"molecule": "B(SiCl3)Cl2", "what": "The cross section and rate for the ionisation of dichloro(trichlorosilyl)borane by electrons, with its polarisability, in the gas", "formula": "BCl5Si", "ligands": {"SiCl3": "trichlorosilyl"}, "about": "Each species is calculated as one molecule in vacuum, in its lowest form found. Molecules are chosen to fill series, and some have never been made.", "series": ["The ions of M(SiCl3)Cl2, in the gas", "The ions of BCl2X, in the gas"], "method": {"structure": "The lowest form found of the neutral, a singlet, from starts that the learned potential OrbMol-v2 proposed. It was relaxed in ωB97X-D3(BJ), in PySCF.", "cross_section": "The binary-encounter-Bethe (BEB) model of Kim and Rudd (Phys. Rev. A 50, 3954), a formula with no fitted constant, on the binding and kinetic energies of Hartree–Fock orbitals from PySCF 2.15.1. Those are in def2-TZVP. The level with the largest share (95%) of the orbital that ωB97X-D3(BJ)'s ion lacks is moved to ωB97M-V's vertical ionisation energy, as is any that lies above that, and the others keep Hartree–Fock's energies, which are often too deep. The rates depend strongly on those levels, so they're rougher than the peak. It's the total over all the ions that a collision gives, but leaves out excitation followed by autoionisation. Orbitals of like energies are listed together. Atoms beyond Ne have that basis uncontracted, and SBKJC core potentials, after Huo and Kim (Chem. Phys. Lett. 319, 576). Ionisation from those cores is left out.", "on_G₀W₀'s_levels": "The same sum, on ωB97X-D3(BJ)'s orbitals in that basis, with their binding energies from PySCF's G₀W₀ (density-fitted, by analytic continuation), and with no level moved. Each estimates a band of the photoelectron spectrum, without spin–orbit coupling, though beyond about 20 eV a real band often breaks up into satellites. Levels that DFT puts deeper than 40 eV only keep DFT's energies, and are marked so. A level's make-up is Löwdin's, in the free atoms' orbitals.", "dipole_and_polarisability": "ωB97M-V without its VV10 term, in PySCF, with all electrons in x2c-TZVPPall and diffuse functions. The polarisability is the electronic part alone, from the dipole in small static fields."}, "checks_against_measurements": ["On 13 measured peak cross sections of main-group molecules (etchants, CO2 and halides of Si, Ga, Ge and Sn), BEB on Hartree–Fock's levels is off by a mean of 1.54 Å² (20.6%), and it misses the limits that were set beforehand (20% in values, 50% in their differences, and 85% of those with the right sign). Its mean signed error is -9.8%, and its largest is 3.71 Å². Its differences between related molecules are 38% off, and 10 of the 11 that are clearly not zero have the right sign. On those 13, BEB on G₀W₀'s levels is off by 22.7%, and misses the limits too. On 7 more (alcohols, oxides of nitrogen and C2H2), which are too few to judge, the two are off by 12.5% and 20.6%, or 16.1% and 19.5% with a rough value for SiMe4.", "The rates, and the cross sections away from the peak, aren't checked.", "On 240 measured photoelectron bands up to 20 eV, of 50 small closed-shell molecules with no metal (matched in order), G₀W₀ is off by a mean of 0.24 eV (1.6%) and at most 1.0 eV, which passes the limit of 3% that was set beforehand. On 58 measured first bands of closed shells, many with heavy atoms, G₀W₀ is off by a mean of 0.15 eV (1.3%) and at most 0.5 eV, which passes the limit of 3% that was set beforehand. Radicals' aren't checked.", "On 16 measured polarisabilities (of hydrides, halides, three metallocenes and OsO4), ωB97M-V is off by a mean of 0.31 Å³ (3.6%), which passes the limit of 6% that was set beforehand, as do its trends. It had no case like this one, so this counts as unchecked."], "vertical_ionisation_energy_eV": {"ωB97M-V": 10.71, "PBE0-D3(BJ)": 10.43, "r²SCAN-D4": 10.17, "B2GP-PLYP-D3(BJ)": 10.65, "CCSD(T)": 10.83}, "Hartree–Fock_orbitals_[binding_eV,kinetic_eV,electrons]": [[11.7, 26.0, 2, "moved to the ionisation energy"], [12.7, 25.3, 4], [13.2, 24.1, 6], [13.9, 22.7, 6], [14.7, 21.0, 2], [15.8, 22.2, 4], [16.2, 19.6, 2], [16.5, 23.7, 2], [18.5, 23.6, 2], [20.5, 19.4, 2], [30.4, 15.1, 6], [31.4, 13.0, 2], [31.8, 15.2, 2], [210.4, 296.9, 2]], "BEB_cross_section_Å²": {"12 eV": 0.164, "15 eV": 1.58, "20 eV": 6.03, "30 eV": 12.4, "50 eV": 17.6, "70 eV": 18.6, "100 eV": 17.9, "200 eV": 13.9, "500 eV": 7.99, "1000 eV": 4.8}, "its_peak": {"eV": 72, "Å²": 18.6}, "BEB_rate_coefficient_for_Maxwellian_electrons_m³_per_s": {"kT = 2 eV": {"value": 2.3e-16, "with_the_methods'_highest_and_lowest_ionisation_energies": [2.2e-16, 2.6e-16]}, "kT = 3 eV": {"value": 2.5e-15, "with_the_methods'_highest_and_lowest_ionisation_energies": [2.5e-15, 2.7e-15]}, "kT = 5 eV": {"value": 2e-14, "with_the_methods'_highest_and_lowest_ionisation_energies": [2e-14, 2.1e-14]}, "kT = 10 eV": {"value": 1.2e-13, "with_the_methods'_highest_and_lowest_ionisation_energies": [1.2e-13, 1.2e-13]}}, "on_G₀W₀'s_levels": {"G₀W₀_levels_[binding_eV,kinetic_eV,electrons,make-up]": [[11.0, 26.3, 2, "71% Cl 3p"], [12.0, 25.6, 4, "100% Cl 3p"], [12.5, 24.3, 6, "98% Cl 3p"], [13.0, 22.8, 6, "96% Cl 3p"], [13.9, 21.3, 2, "79% Cl 3p"], [14.8, 22.1, 4, "78% Cl 3p"], [15.1, 19.4, 2, "60% Cl 3p"], [15.5, 23.8, 2, "76% Cl 3p"], [17.2, 24.2, 2, "66% Cl 3p"], [18.6, 19.3, 2, "36% Cl 3p"], [25.7, 15.3, 6, "82% Cl 3s"], [26.5, 12.9, 2, "73% Cl 3s"], [26.9, 15.4, 2, "73% Cl 3s"], [189.7, 296.4, 2, "99% B 1s", "DFT's"]], "BEB_cross_section_Å²": {"12 eV": 0.119, "15 eV": 2.31, "20 eV": 7.53, "30 eV": 14.6, "50 eV": 20.0, "70 eV": 20.9, "100 eV": 20.0, "200 eV": 15.3, "500 eV": 8.72, "1000 eV": 5.21}, "its_peak": {"eV": 68, "Å²": 20.9}, "BEB_rate_coefficient_for_Maxwellian_electrons_m³_per_s": {"kT = 2 eV": 3.1e-16, "kT = 3 eV": 3.3e-15, "kT = 5 eV": 2.5e-14, "kT = 10 eV": 1.4e-13}, "agreement": "Its first level, at 11.01 eV, is 3% above ωB97M-V's vertical ionisation energy. Its peak is 12% above that on Hartree–Fock's levels, and its rate at kT = 3 eV is 30% above theirs."}, "in_ωB97M-V": {"dipole_moment_D": 0.91, "mean_polarisability_Å³": 15.8}, "atoms_in_ωB97X-D3(BJ)_Å": "B 0.000 0.000 0.000; Cl -0.140 1.803 2.733; Si -1.177 0.521 1.542; Cl -2.842 1.458 0.850; Cl -1.741 -1.089 2.642; Cl 0.388 1.210 -1.182; Cl 0.639 -1.604 -0.139", "run_times": ["ωB97X-D3(BJ) relaxations of a neutral species, with its vibrations, and its single points in four functionals and with spin–orbit coupling, and its ions at that structure, its Hartree–Fock orbitals and its dipole in small fields, in PySCF (7 atoms): 459 s on 8 vCPUs (AMD EPYC).", "ωB97X-D3(BJ) single points of a neutral and its cation, with the neutral's Hartree–Fock orbitals and G0W0 levels, in PySCF (7 atoms): 140 s on 4 vCPUs (Intel Xeon)."]}